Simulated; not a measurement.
{"formula": "Rb3NpPu3Te8", "space_group": "R-3m", "property": "electric field gradients and quadrupole couplings", "method": {"name": "r²SCAN+rVV10", "program": "dft", "known_error": "In our tests on 74 crystals, none a known magnet or with a U, 83 quadrupole couplings lay typically 10% from the measured ones, but small ones can be far off, and in four salts with nearly degenerate d orbitals Fe's Mössbauer splittings were mostly 1.6 to 3 times too large."}, "notes": ["The gradients are for atoms at rest. Vzz is the tensor's principal value of largest size. A coupling is the size of eQVzz/h, for the isotope's tabulated quadrupole moment Q (Stone, IAEA, INDC(NDS)-0833, 2021). A site's number counts its element's sites in the structure's order.", "Spin–orbit coupling is left out, which can move the gradients at and beside Np, Pu and Te. In our tests it moved some heavy elements' by next to nothing, and Bi's in Bi₂Se₃ by over half.", "The remaining notes are on the crystal's structure and ground state.", "A partly filled 5f shell has several states in r²SCAN, and a calculation can end in one that is up to 0.1 eV per atom above the lowest, with another gap and another ranking of the magnetic orders.", "The ground state's moments on neptunium and plutonium are the spins alone, without the orbital moments that spin–orbit coupling brings. The real moments on neptunium and plutonium, and their order, may be quite different, or they may vanish.", "Spin–orbit coupling, which is left out, splits the 5f bands of neptunium and plutonium, and may change the band gap markedly.", "With moments on an open 5f shell, the gap in r²SCAN+rVV10 was typically one to two thirds of HSE06's in our tests, both without spin–orbit coupling, which may narrow them.", "r²SCAN+rVV10 can choose the wrong magnetic order, or give one to a crystal that really has none."], "values": {"sites": {"Rb": {"Vzz_1e21_V_per_m2": -3.01, "asymmetry": 0.32, "Vzz_axis": "along c", "isotope": "87Rb", "quadrupole_coupling_size_MHz": 9.73, "highest_NQR_line_MHz": 4.94}, "Np": {"Vzz_1e21_V_per_m2": null}, "Pu": {"Vzz_1e21_V_per_m2": null}, "Te1": {"Vzz_1e21_V_per_m2": 1.16, "asymmetry": 0.18}, "Te2": {"Vzz_1e21_V_per_m2": 1.98, "asymmetry": 0.52}}}, "structure": {"cell": {"a": 9.094, "c": 25.488}, "sites": [["Rb", "9d", 0.5, 0, 0.5], ["Np", "3a", 0, 0, 0], ["Pu", "9e", 0.5, 0, 0], ["Te", "6c", 0, 0, 0.2655], ["Te", "18h", 0.163, 0.837, 0.0666]], "relaxed_in": "r²SCAN+rVV10", "starting_structure": "a calculated one from the Alexandria database"}, "ground_state": {"method": "r²SCAN+rVV10", "program": "dft", "energy_above_hull_meV_per_atom": 37, "magnetic_order": "antiferromagnetic"}, "notes_on_the_results": {"notes": ["In 10²¹ V/m², Vzz comes out as +6.43 (asymmetry 0.04) at Np and +9.96 (asymmetry 0.46) at Pu. That isn't given as a value, since the f shell may be partly filled, and this calculation can't be relied on for which of its orbitals are filled.", "The gradients are those of the magnetic state, whose order, uneven filling of the orbitals or slight distortion can give a site a gradient or an asymmetry that the structure's symmetry forbids. Where it makes a site's atoms differ, the largest is given. Vzz runs from +0.79 to +1.16 at Te1 and from +1.65 to +1.98 at Te2. An NQR line leaves out the hyperfine field of that order, which would split it."]}, "run_times": {"this_property": ["r²SCAN+rVV10 single point with electric field gradients (30 atoms, 32 k-points, spin-polarised): 30 min on 16 vCPUs (Intel Xeon)."]}}